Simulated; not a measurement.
{"formula": "PuO(OH)", "space_group": "P2_1/m", "property": "magnetic ground state among collinear orders", "method": {"name": "r²SCAN+U (U = 1 eV on Pu)", "program": "dft", "known_error": "Our tests don't give its error for the magnetic order of a compound of Np or Pu, and it can choose the wrong order, or give one to a crystal that really has none."}, "notes": ["The moments are spins alone, and a site's is that within a sphere whose radius is about 0.4 of its atom's shortest bond.", "The values with spin–orbit coupling rest on a further run, with no atom moved and the spins started along c. All the others leave it out. A small change in an actinide's spin doesn't show that the coupling matters little.", "The moments on plutonium are the spins alone, without the orbital moment, which opposes the spin and is usually as large or larger. The real moments on plutonium, and their order, may be quite different, or they may vanish. With five 5f electrons plutonium's real moment is about 1 μB at most, and with six it is zero, so a larger spin here doesn't mean a larger real moment.", "With spin–orbit coupling a gap in r²SCAN+U is usually too narrow, so it needn't be nearer the real one than the gap without."], "caution": "Some of these results are doubtful; see the notes after them.", "structure": {"cell": {"a": 4.378, "b": 3.82, "c": 6.265, "beta": 106.61}, "sites": [["Pu", "2e", 0.1785, 0.25, 0.3066], ["O", "2e", 0.7378, 0.25, 0.4597], ["O", "2e", 0.7457, 0.25, 0.9386], ["H", "2e", 0.5224, 0.25, 0.9305]], "relaxed_in": "r²SCAN+U (U = 1 eV on Pu)", "starting_structure": "a calculated one from the Open Quantum Materials Database"}, "values": {"magnetic_order": "antiferromagnetic", "kind_of_order_is_decided_in_this_method": true, "net_moment_μB_per_formula_unit": 0.0, "site_moments_μB": {"Pu": [4.4, -4.4]}, "with_spin_orbit": {"sizes_of_spin_moments_μB": {"Pu": 4.23}}, "without_it_on_the_same_k_points": {"sizes_of_spin_moments_μB": {"Pu": 4.4}}, "list_of_orders": [{"order": "the ground state's order (spins opposed in all of the Pu–Pu pairs at 3.68 Å, all at 3.76 Å, all at 4.18 Å and none at 4.39 Å)", "energy_meV_per_magnetic_atom": -12.2}, {"order": "spins opposed in all of the Pu–Pu pairs at 3.68 Å, all at 3.76 Å, none at 4.18 Å and none at 4.39 Å", "energy_meV_per_magnetic_atom": -11.2}, {"order": "spins opposed in none of the Pu–Pu pairs at 3.68 Å, all at 3.76 Å, all at 4.18 Å and all at 4.39 Å", "energy_meV_per_magnetic_atom": -9.4}, {"order": "spins opposed in half of the Pu–Pu pairs at 3.68 Å, half at 3.76 Å, half at 4.18 Å and none at 4.39 Å", "energy_meV_per_magnetic_atom": -7.3}, {"order": "parallel spins", "energy_meV_per_magnetic_atom": 0}]}, "ground_state": {"method": "r²SCAN+U", "program": "dft", "energy_above_hull_meV_per_atom": 66}, "notes_on_the_results": {"notes": ["By their coarse meshes of k-points, the list's energies can be several meV off.", "Spins are opposed in all of the Pu–Pu pairs at 3.68 Å and in all at 3.76 Å. The spins form alternating (001) layers, 2.3 to 3.7 Å apart.", "This is the lowest state found from 12 collinear starts. The list's distances and energies, per Pu, are from rougher runs with fewer k-points, on the structure relaxed from parallel spins. With the two compared states relaxed and with the full k-points, this state lies 10.5 meV per Pu below parallel spins. The list leaves out further states, from −7.3 up.", "The electrons with a U may settle in several states, and this is the lowest that a search found in this cell."]}}